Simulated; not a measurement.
{"film": "amorphous Zr₂Al₂O₇", "guest": "Pt", "method": "Plane-wave PAW DFT in our DFT code, at Γ, in fixed periodic cells with one added atom of the guest. Many starts were proposed by a learned potential, and r²SCAN found every structure here, with a cutoff of 330 eV, coarse grids and a held total spin. Energies are single points at those structures, with a free spin and the program's search for lower electronic states, in r²SCAN, r²SCAN+rVV10 and PBEsol at 570 eV, and in HSE06 and DD-PBE0 at 510 eV. (The cutoffs are smooth, and the program's warnings quote their upper ends, 10% higher.) Another method may prefer another site, spin or path than r²SCAN's. DD-PBE0 is PBE0 with 1/ε∞ of exact exchange, here 0.26. A full shell with a wide gap was tested for a magnetic state only in r²SCAN. There is no spin–orbit coupling, and no thermal or zero-point term. A cell's highest filled and lowest empty Kohn–Sham levels are given where they lie at the guest, shifted for its images, which can put them outside the gap.", "cells": "The film is modelled by 6 periodic cells, with no surface, which were chosen from 8 for a low energy and a wide gap. First the learned potential PET-MAD-S 1.6 quenched them from the melt at a median rate of about 60 K/ps, with springs to keep hot anions from pairing. r²SCAN, in an earlier build of our DFT code, then aged each by keeping whichever of over 100 local disturbances lowered it, and r²SCAN+rVV10 relaxed it to zero stress. This record uses 2 of them.", "check_against_measurements": "We found no measured energy of solution or charge level to check these against. Ten ions' bonds in silica, two silicate glasses and As₂Se₃ were a mean of 3.7% from those in X-ray absorption, and mostly too long, which missed our mark of 3%. The measured ions have compensating charges nearby, which these lack, and six are in a glass of another composition.", "known_errors": "Cells scatter by a median 0.14 eV, and in 10 trials another seed's first search moved the stablest energy by a mean of 0.15 eV (each about 6% of a typical one), and at worst by 0.65 eV. In cells four times as large, 9 energies at charge +1 moved by a mean of 0.02 eV (about 1%), 16 at +2 by 0.10 eV (2%), and 10 at higher charges by 0.25 eV (5%), and at worst by 0.53 eV. About a tenth of charged sites have a potential that is centred away from the guest, and can be further off. VASP's r²SCAN, at the same structures, differed from 21 energies of solution by a mean of 0.04 eV (1.5%). A search twice as hard found a site over 0.1 eV lower for 16 of 81 charges, and ended that much higher for 3. Real films have rarer and deeper sites, and other defects, than a few small cells do, and their density may differ.", "film_alone": {"atoms_in_a_cell": {"Al": 20, "O": 70, "Zr": 20}, "density_g_per_cm3": 4.74, "r²SCAN_permittivity_at_Γ_as_a_median_of_three_cells": {"static": 15.85, "optical": 3.91}, "gap_at_Γ_eV": {"r²SCAN": 4.27, "r²SCAN+rVV10": 4.26, "PBEsol": 3.74, "HSE06": 5.4, "DD-PBE0": 6.26}}, "definitions": "An energy of solution is that of moving one atom from its own crystal (fcc Pt, relaxed in each semilocal method on a dense mesh), or from the vacuum, to the lowest site found in a cell. Any electrons go to or from the middle of that method's gap. A real contact sets another Fermi level, and each eV higher adds the charge × 1 eV, so a negative energy needn't mean that the metal dissolves. A charge is the whole cell's, and needn't be the guest's oxidation state. Its images are corrected by Kumagai and Oba's scheme. Charges from −1 to +4 were tried. A learned potential relaxed over 100 starts in a cell, in its voids and its bonds, and at each charge r²SCAN relaxed the lowest few and some others. In cell 1 r²SCAN also started from low sites found there for Co, W and Ru. In cell 2 r²SCAN also started from low sites found there for Mn and Sn. The guest replaces no atom, so a slow reaction with the film could end lower. A charge has values only if r²SCAN leaves no loose electron, hole or spin in the film in at least half of the cells, though the film's own bonds may take up or give a pair of electrons. A level under 0 or over the gap lies in a band. Two of the film's atoms count as bonded up to 0.33 Å over their covalent radii's sum, unless both are Si, Ge, B or P and they share two or more N, O or C neighbours. A bond is listed as broken or made only if their distance also changes by over 0.5 Å, and a metal's contacts with metals, Si or Ge aren't listed.", "stablest_charge_at_mid-gap": {"r²SCAN": "+2", "r²SCAN+rVV10": "+2", "PBEsol": "+2", "HSE06": "+2", "DD-PBE0": "+2"}, "its_mean_energy_of_solution_eV": {"from_its_crystal": {"r²SCAN": 2.71, "r²SCAN+rVV10": 2.61, "PBEsol": 2.6}, "from_the_free_atom": {"r²SCAN": -2.95, "r²SCAN+rVV10": -3.5, "PBEsol": -3.82, "HSE06": -2.77, "DD-PBE0": -2.81}}, "references'_moments_μB": {"the_free_atom": 2.0}, "mean_charge_levels_over_the_valence_edge_eV": {"r²SCAN": {"+4/+2": 0.71, "+2/0": 2.15, "0/−1": 3.75}, "r²SCAN+rVV10": {"+4/+2": 0.72, "+2/0": 2.15, "0/−1": 3.75}, "PBEsol": {"+4/+2": 0.58, "+2/0": 1.91, "0/−1": 3.41}, "HSE06": {"+4/+2": 1.37, "+2/0": 2.98, "0/−1": 4.57}, "DD-PBE0": {"+4/+2": 1.81, "+2/0": 3.44, "0/−1": 5.04}}, "methods_agree_on": {"the_stablest_charge": true, "the_sign_from_its_crystal": true, "the_sign_from_the_free_atom": true}, "by_charge": {"−1": {"mean_from_its_crystal_eV": {"r²SCAN": 4.36, "r²SCAN+rVV10": 4.27, "PBEsol": 4.22}, "mean_from_the_free_atom_eV": {"r²SCAN+rVV10": -1.84, "PBEsol": -2.19, "HSE06": -0.34, "DD-PBE0": -0.29}, "r²SCAN_lowest_sites": {"cell 1": {"charge_correction_in_that_eV": 0.13, "film's_bonds_changed": {"broken": {"Al–O": 4, "Zr–O": 7}, "made": {"Al–O": 6, "Zr–O": 2}}, "neighbours_Å": "O 2.15, O 2.29, Al 2.54, Zr 2.76, Zr 2.83, Zr 2.84", "guest's_Bader_charge_e": -0.63, "cell's_moment_μB": 1.0, "guest's_Hirshfeld_moment_μB": 0.43, "highest_filled_level": {"over_the_film's_valence_edge_eV": 2.13, "share_on_the_guest": 0.38}, "lowest_empty_level": {"over_the_film's_valence_edge_eV": 3.09, "share_on_the_guest": 0.42}}, "cell 2": {"from_its_crystal_eV": 4.33, "charge_correction_in_that_eV": 0.13, "film's_bonds_changed": {"broken": {"Al–O": 1, "Zr–O": 2}, "made": {"Al–O": 3, "Zr–O": 2}}, "neighbours_Å": "O 1.98, O 2.09, Zr 2.52", "guest's_Bader_charge_e": 0.02, "cell's_moment_μB": 1.0, "guest's_Hirshfeld_moment_μB": 0.01, "atoms_within_3.6_Å_of_the_guest_xyz": "O -1.96 0.17 -0.27; O 1.85 -0.96 0.14; Zr 1.28 -0.77 -2.03; O 0.04 -0.21 2.63; Zr -1.87 -1.90 -0.03; O -0.49 2.27 1.36; Al 1.18 -2.60 0.60; O 0.30 1.11 -2.87; O 0.39 -2.94 -0.96; Zr -1.58 1.21 2.48; O -0.23 -2.73 1.67; O 0.88 2.93 -1.08; O -0.40 -1.23 -3.07; O -2.38 -1.32 2.05; Al 3.39 -0.50 0.99; Al -3.25 1.47 -0.35"}}}, "0": {"mean_from_its_crystal_eV": {"r²SCAN": 2.74, "r²SCAN+rVV10": 2.65, "PBEsol": 2.68}, "mean_from_the_free_atom_eV": {"r²SCAN": -2.93, "r²SCAN+rVV10": -3.46, "PBEsol": -3.74, "HSE06": -2.21, "DD-PBE0": -2.2}, "r²SCAN_lowest_sites": {"cell 1": {"film's_bonds_changed": {"broken": {"Al–O": 1}, "made": {"Al–O": 1}}, "neighbours_Å": "O 2.02, O 2.03, O 2.50, Zr 2.56", "guest's_Bader_charge_e": -0.13, "cell's_moment_μB": 0, "highest_filled_level": {"over_the_film's_valence_edge_eV": 1.0, "share_on_the_guest": 0.53}, "atoms_within_3.6_Å_of_the_guest_xyz": "O -1.88 -0.74 -0.03; O 1.87 0.80 0.09; O 0.85 -0.42 -2.32; Zr -1.16 -1.04 2.03; Al 1.02 2.46 0.08; Zr 2.46 -0.96 -1.01; O -1.53 0.59 -2.54; Zr 2.13 0.29 2.15; Al -2.22 -0.91 -1.87; O 0.71 -1.21 2.72; Al 0.20 1.11 -2.87; O 0.93 2.39 -1.75; O 1.08 2.15 1.96; O -0.70 3.02 0.52; O -2.27 0.71 2.10; O -1.02 -2.37 -2.01; O 2.95 -1.37 1.01"}, "cell 2": {"from_its_crystal_eV": 2.83, "film's_bonds_changed": {"broken": {"Al–O": 1, "Zr–O": 2}, "made": {"Al–O": 3, "Zr–O": 2}}, "neighbours_Å": "O 1.98, O 2.08, Zr 2.51", "guest's_Bader_charge_e": 0.05, "cell's_moment_μB": 0, "highest_filled_level": {"over_the_film's_valence_edge_eV": 1.24, "share_on_the_guest": 0.6}, "atoms_within_3.6_Å_of_the_guest_xyz": "O -1.96 0.17 -0.25; O 1.84 -0.97 0.14; Zr 1.27 -0.79 -2.02; O 0.05 -0.22 2.66; Zr -1.87 -1.91 0.00; O -0.50 2.24 1.37; Al 1.17 -2.60 0.63; O 0.30 1.07 -2.85; O 0.38 -2.95 -0.93; Zr -1.59 1.18 2.51; O 0.87 2.90 -1.06; O -0.24 -2.74 1.70; O -0.39 -1.26 -3.06; O -2.37 -1.28 2.07; Al 3.36 -0.48 0.98; Al -3.25 1.47 -0.32"}}}, "+1": {"mean_from_its_crystal_eV": {"r²SCAN": 3.22, "r²SCAN+rVV10": 3.1, "PBEsol": 3.18}, "mean_from_the_free_atom_eV": {"r²SCAN": -2.44, "r²SCAN+rVV10": -3.01, "PBEsol": -3.23, "HSE06": -1.9, "DD-PBE0": -1.92}, "r²SCAN_lowest_sites": {"cell 1": {"charge_correction_in_that_eV": 0.06, "film's_bonds_changed": {"broken": {"Zr–O": 1}, "made": {"Al–O": 1, "Zr–O": 1}}, "neighbours_Å": "O 2.02, O 2.11, O 2.19, O 2.31, Zr 2.76", "guest's_Bader_charge_e": 0.34, "cell's_moment_μB": 1.0, "guest's_Hirshfeld_moment_μB": 0.52, "highest_filled_level": {"over_the_film's_valence_edge_eV": 1.51, "share_on_the_guest": 0.44}, "lowest_empty_level": {"over_the_film's_valence_edge_eV": 2.69, "share_on_the_guest": 0.46}, "atoms_within_3.6_Å_of_the_guest_xyz": "O -1.62 1.16 0.35; O 1.76 -1.14 -0.28; O 0.27 1.01 -1.93; O 0.56 -0.02 2.24; Al 1.53 -1.37 1.51; Zr -1.49 -1.66 1.63; Zr -1.78 1.29 -1.74; O 2.54 1.48 -0.52; O 0.51 2.80 0.94; O 0.40 -2.66 1.57; Al 1.08 1.83 2.32; O -0.52 -2.89 -1.26; Zr 1.03 2.84 -1.19; O 0.46 -1.39 -2.95; O -3.09 -1.27 0.26; Al 1.26 -2.60 -1.77; Al -1.37 -1.95 -2.61; O -1.06 3.20 -1.20; O -2.43 -0.10 2.64"}, "cell 2": {"from_its_crystal_eV": 3.01, "charge_correction_in_that_eV": 0.05, "film's_bonds_changed": {"broken": {"Al–O": 1, "Zr–O": 4}, "made": {"Al–O": 2, "Zr–O": 3}}, "neighbours_Å": "O 2.05, O 2.06, O 2.32, O 2.36, Zr 2.93", "guest's_Bader_charge_e": 0.46, "cell's_moment_μB": 1.0, "guest's_Hirshfeld_moment_μB": 0.63, "highest_filled_level": {"over_the_film's_valence_edge_eV": 1.65, "share_on_the_guest": 0.48}, "lowest_empty_level": {"over_the_film's_valence_edge_eV": 3.01, "share_on_the_guest": 0.53}}}}, "+2": {"mean_from_its_crystal_eV": {"r²SCAN": 2.71, "r²SCAN+rVV10": 2.61, "PBEsol": 2.6}, "mean_from_the_free_atom_eV": {"r²SCAN": -2.95, "r²SCAN+rVV10": -3.5, "PBEsol": -3.82, "HSE06": -2.77, "DD-PBE0": -2.81}, "r²SCAN_lowest_sites": {"cell 1": {"charge_correction_in_that_eV": 0.31, "film's_bonds_changed": {"broken": {"Al–O": 1, "Zr–O": 1}, "made": {"Al–O": 1, "Zr–O": 1}}, "neighbours_Å": "O 2.00, O 2.01, O 2.01, O 2.07", "guest's_Bader_charge_e": 0.78, "cell's_moment_μB": 0, "highest_filled_level": {"over_the_film's_valence_edge_eV": -0.13, "share_on_the_guest": 0.52}, "lowest_empty_level": {"over_the_film's_valence_edge_eV": 3.35, "share_on_the_guest": 0.39}}, "cell 2": {"from_its_crystal_eV": 2.42, "charge_correction_in_that_eV": 0.26, "film's_bonds_changed": {"broken": {"Al–O": 2, "Zr–O": 3}, "made": {"Al–O": 3, "Zr–O": 3}}, "neighbours_Å": "O 1.96, O 2.00, O 2.03, O 2.04", "guest's_Bader_charge_e": 0.87, "cell's_moment_μB": 0, "highest_filled_level": {"over_the_film's_valence_edge_eV": 0.38, "share_on_the_guest": 0.48}}}}, "+3": {"mean_from_its_crystal_eV": {"r²SCAN": 4.54, "r²SCAN+rVV10": 4.42, "PBEsol": 4.34}, "mean_from_the_free_atom_eV": {"r²SCAN": -1.13, "r²SCAN+rVV10": -1.69, "PBEsol": -2.07, "HSE06": -1.01, "DD-PBE0": -1.05}, "r²SCAN_lowest_sites": {"cell 2": {"from_its_crystal_eV": 4.12, "charge_correction_in_that_eV": 0.7, "film's_bonds_changed": {"broken": {"Al–O": 2, "Zr–O": 3}, "made": {"Al–O": 3, "Zr–O": 3}}, "neighbours_Å": "O 1.87, O 1.98, O 2.00, O 2.01", "guest's_Bader_charge_e": 1.15, "cell's_moment_μB": 1.0, "guest's_Hirshfeld_moment_μB": 0.47, "highest_filled_level": {"over_the_film's_valence_edge_eV": -0.17, "share_on_the_guest": 0.45}, "lowest_empty_level": {"over_the_film's_valence_edge_eV": 0.38, "share_on_the_guest": 0.43}, "atoms_within_3.6_Å_of_the_guest_xyz": "O -1.03 -1.55 0.24; O 0.98 1.67 -0.40; O 0.29 -0.11 -1.97; O -0.31 0.84 1.80; Al 0.22 2.49 1.27; Zr -0.76 2.10 -1.78; O -2.46 1.06 -1.10; O 1.81 -2.26 0.71; Al 1.92 0.71 -2.41; Zr 1.63 -2.38 -1.37; O -0.84 3.26 0.02; O 2.84 -0.74 -1.70; O -0.14 -2.48 -2.38; Zr -1.53 -0.22 3.15; Al -3.46 0.52 0.23; O 0.12 -1.53 3.23"}}}, "+4": {"mean_from_its_crystal_eV": {"r²SCAN": 5.56, "r²SCAN+rVV10": 5.43, "PBEsol": 5.17}, "mean_from_the_free_atom_eV": {"r²SCAN": -0.1, "r²SCAN+rVV10": -0.68, "PBEsol": -1.24, "HSE06": -0.12, "DD-PBE0": -0.17}, "r²SCAN_lowest_sites": {"cell 1": {"charge_correction_in_that_eV": 1.41, "film's_bonds_changed": {"broken": {"Zr–O": 1}, "made": {"Al–O": 1, "Zr–O": 1}}, "neighbours_Å": "O 1.97, O 1.98, O 2.01, O 2.03, O 2.03, O 2.07", "guest's_Bader_charge_e": 1.51, "cell's_moment_μB": 0, "highest_filled_level": {"over_the_film's_valence_edge_eV": -0.84, "share_on_the_guest": 0.31}, "lowest_empty_level": {"over_the_film's_valence_edge_eV": 1.86, "share_on_the_guest": 0.45}, "atoms_within_3.6_Å_of_the_guest_xyz": "O -0.22 0.44 -1.91; O -1.87 -0.63 -0.05; O 0.01 -0.57 1.93; O 1.01 -1.71 -0.41; O 1.80 0.83 -0.45; O -0.40 1.84 0.85; Al 0.88 -2.06 1.38; Al 0.41 1.28 2.43; Zr 0.37 2.44 -1.40; Zr -2.30 0.59 -2.05; O 2.15 0.97 2.16; O -1.70 2.52 -1.32; Zr 3.08 -0.87 -1.15; Zr -2.23 -2.20 1.47; O -0.36 -3.21 1.39"}, "cell 2": {"from_its_crystal_eV": 4.74, "charge_correction_in_that_eV": 1.11, "film's_bonds_changed": {"broken": {"Al–O": 2, "Zr–O": 9}, "made": {"Al–O": 5, "Zr–O": 8}}, "neighbours_Å": "O 1.97, O 1.99, O 2.03, O 2.06, O 2.08, O 2.09", "guest's_Bader_charge_e": 1.62, "cell's_moment_μB": 0, "highest_filled_level": {"over_the_film's_valence_edge_eV": -0.7, "share_on_the_guest": 0.32}, "lowest_empty_level": {"over_the_film's_valence_edge_eV": 2.04, "share_on_the_guest": 0.46}, "atoms_within_3.6_Å_of_the_guest_xyz": "O 0.96 1.08 -1.34; O -1.41 1.37 0.32; O 1.13 0.29 1.67; O 1.66 -1.17 -0.34; O -0.72 -1.47 1.28; O -1.38 -0.13 -1.56; Zr 0.64 -2.85 0.49; Al -2.61 1.13 -1.08; Zr 2.81 0.16 -1.85; Zr -1.72 1.97 2.23; Zr 0.30 -1.14 3.24; Zr 3.19 -0.73 1.24; Al -1.22 -0.62 -3.24; Al 1.23 2.71 -1.91; O 3.28 1.25 0.51"}}}}, "doubts": ["Some of these results are doubtful; see the notes after them."], "notes_on_the_results": {"doubts": ["At charge −1 in cell 2, in r²SCAN, r²SCAN+rVV10, PBEsol, HSE06 and DD-PBE0, an electron lies in the film, away from the guest."]}, "run_times": ["the guest's starting places, by geometry alone, 2 runs: 6 to 7 s each on 4 vCPUs (AMD EPYC 9755).", "relaxations with a learned potential, and not DFT, 24 runs (111 atoms): 4 to 18 s each on one shared H100.", "relaxations at each charge, in r²SCAN at the searches' cutoff, in our DFT code, 2 runs (111 atoms): 206 to 228 s each on one H100.", "relaxations at each charge, in r²SCAN at the searches' cutoff, in our DFT code, 13 runs (111 atoms): 434 to 1,045 s each on 4 vCPUs (AMD EPYC 9755).", "single points in r²SCAN, then r²SCAN+rVV10, then PBEsol, with the search for lower states, in our DFT code, 14 runs (110 to 111 atoms): 90 to 603 s each on 8 vCPUs (AMD EPYC, AMD EPYC 9755).", "single points in HSE06, then DD-PBE0, with the search for lower states, in our DFT code, 2 runs (110 atoms): 14 to 20 s each on one H200.", "relaxations of the film with the guest taken out, in r²SCAN at the searches' cutoff, in our DFT code, 3 runs (110 atoms): 271 to 653 s each on 4 vCPUs (AMD EPYC 9755).", "single points in r²SCAN, with the search for lower states, in our DFT code, 3 runs (110 atoms): 126 to 361 s each on 8 vCPUs (AMD EPYC 9755).", "single points in HSE06, then DD-PBE0, with the search for lower states, in our DFT code, 12 runs (111 atoms): 26 to 54 s each on one H100.", "the free atom in r²SCAN, in our DFT code (1 atoms): 597 s on 8 vCPUs (Intel Xeon).", "the free atom in r²SCAN+rVV10, in our DFT code (1 atoms): 1,055 s on 8 vCPUs (Intel Xeon).", "the free atom in PBEsol, in our DFT code (1 atoms): 42 s on 8 vCPUs (AMD EPYC).", "the free atom in HSE06, in our DFT code (1 atoms): 280 s on 8 vCPUs (Intel Xeon).", "the free atom in DD-PBE0, in our DFT code (1 atoms): 103 s on 8 vCPUs (AMD EPYC 9755).", "the guest's own crystal, relaxed in r²SCAN, in our DFT code (1 atoms): 18 s on 8 vCPUs (Intel Xeon).", "the guest's own crystal, relaxed in r²SCAN+rVV10, in our DFT code (1 atoms): 19 s on 8 vCPUs (Intel Xeon).", "the guest's own crystal, relaxed in PBEsol, in our DFT code (1 atoms): 13 s on 8 vCPUs (Intel Xeon)."]}